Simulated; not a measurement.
{"formula": "HgCdTe2", "space_group": "R3m", "property": "lattice thermal conductivity", "of": {"temperature_K": 300}, "method": {"name": "the phonons' Boltzmann equation with three-phonon, four-phonon and isotope scattering, and wave-like tunnelling between branches, on forces from r²SCAN+rVV10", "program": "The DFT code, phono3py 4.13 and FourPhonon 1.3, with our own scripts for the force constants", "known_error": "In our test of r²SCAN near 300 K on 7 crystals with such strongly damped phonons, it was typically a factor of 1.4 from the measured value, and mostly too low."}, "notes": ["Hg and Cd are ordered here on sites with like surroundings, over which a real sample may mix them at random. The conductivity is the ordered model's. Scattering by disorder is left out, so the disordered alloy's may be several times lower, above all where it mixes unlike masses.", "The conductivity is a mean over directions, for the perfect lattice as it is at 0 K, whether or not that survives to this temperature.", "The force constants were fitted to the forces in 150 randomly displaced supercells, without the long-range forces of Born charges, for which the crystal's gap in r²SCAN+rVV10 is too narrow.", "The strongest bonds set the cubic forces' share, which says little of a loosely held atom.", "The carriers' medians are weighted by the heat that each mode carries, and that of the free path needn't be the product of the other two. These medians follow whichever modes still carry the heat, so more scattering can raise them.", "Branches are counted from the lowest at each wavevector.", "The phonons' mesh has 3,249 wavevectors, and a listed mode's share of the heat is that of all its equivalent wavevectors together. The modes nearest Γ also stand for the longer waves that the mesh misses, so their shares, and those of the lowest frequencies, depend on the mesh. The four-phonon rates are sampled at random, so the lifetime and share of a mode that is scattered mostly that way can be far off.", "Tunnelling between branches is in the conductivity, and is left out of the shares of the heat and of the medians. Tunnelling isn't calculated again for any figure in grains, with one isotope or without four-phonon scattering.", "The grains' walls are taken to scatter every phonon.", "Wavevectors q are in the reciprocal axes of the conventional cell.", "The values leave out spin–orbit coupling.", "The remaining notes are on the crystal's structure and ground state.", "With spin–orbit coupling a gap in r²SCAN+rVV10 is usually too narrow, so it needn't be nearer the real one than the gap without."], "caution": "Some of these results are doubtful; see the notes after them.", "structure": {"cell": {"a": 4.615, "c": 22.558}, "sites": [["Hg", "3a", 0, 0, 0], ["Cd", "3a", 0, 0, 0.4997], ["Te", "3a", 0, 0, 0.1255], ["Te", "3a", 0, 0, 0.6249]], "relaxed_in": "r²SCAN+rVV10", "starting_structure": "a calculated one from the Materials Project"}, "values": {"conductivity_W_per_m_K": 1.1, "conductivity_by_axis_W_per_m_K": {"a": 1.2, "b": 1.2, "c": 0.96}, "isotopically_pure_conductivity_W_per_m_K": 1.1, "conductivity_in_100_nm_grains_W_per_m_K": 0.78, "lattice_thermal_diffusivity_mm2_per_s": 0.94, "isochoric_heat_capacity_MJ_per_m3_K": 1.17, "heat_carriers": {"median_free_path_nm": 15, "median_speed_km_per_s": 1.3, "median_lifetime_ps": 12, "percent_of_heat_capacity_that_carries_half_the_heat": 1.4}, "frequency_below_which_heat_is_carried_cm-1": {"50%": 24, "90%": 70}, "percent_of_heat_by_frequency_cm-1": {"0 to 10": 23, "10 to 20": 23, "20 to 30": 13, "30 to 40": 18, "40 to 50": 4, "50 to 60": 5, "60 to 70": 4, "70 to 80": 5, "80 to 90": 2, "over 90": 3}, "percent_of_heat_by_branch": {"1": 20, "2": 25, "3": 15, "4": 12, "5": 23, "6": 3, "7 to 12": 2}, "modes_that_carry_the_most_heat": [{"branch": 2, "at": "q = (1/19, 0, 0)", "equivalent_wavevectors": 6, "frequency_cm-1": 6, "speed_km_per_s": 1.4, "lifetime_ps": 400, "percent_of_heat": 7.6}, {"branch": 1, "at": "q = (1/19, 0, 0)", "equivalent_wavevectors": 6, "frequency_cm-1": 5, "speed_km_per_s": 1.4, "lifetime_ps": 300, "percent_of_heat": 5.5}, {"branch": 2, "at": "q = (0, 1/19, 1/3)", "equivalent_wavevectors": 6, "frequency_cm-1": 10, "speed_km_per_s": 1.6, "lifetime_ps": 100, "percent_of_heat": 2.3}, {"branch": 3, "at": "q = (1/19, 0, 0)", "equivalent_wavevectors": 6, "frequency_cm-1": 14, "speed_km_per_s": 3.0, "lifetime_ps": 27, "percent_of_heat": 2.1}, {"branch": 3, "at": "q = (0, 0, 1/3)", "equivalent_wavevectors": 2, "frequency_cm-1": 15, "speed_km_per_s": 3.0, "lifetime_ps": 58, "percent_of_heat": 2.1}, {"branch": 1, "at": "q = (1/19, 0, 1/3)", "equivalent_wavevectors": 6, "frequency_cm-1": 9, "speed_km_per_s": 1.5, "lifetime_ps": 93, "percent_of_heat": 1.8}, {"branch": 2, "at": "q = (1/19, 0, 1/3)", "equivalent_wavevectors": 6, "frequency_cm-1": 10, "speed_km_per_s": 1.4, "lifetime_ps": 100, "percent_of_heat": 1.7}, {"branch": 1, "at": "q = (0, 0, 1/3)", "equivalent_wavevectors": 2, "frequency_cm-1": 6, "speed_km_per_s": 1.2, "lifetime_ps": 310, "percent_of_heat": 1.6}], "heat_capacity_weighted_anharmonic_linewidth_percent_of_frequency": 5.6, "that_linewidth_without_four_phonon_scattering_percent": 3.3, "cubic_forces_at_classical_thermal_displacements_percent_of_harmonic": 26, "four_phonon_percent_of_heat_carrying_phonons_scattering": 46, "tunnelling_percent_of_conductivity": 7}, "ground_state": {"method": "r²SCAN+rVV10", "program": "dft", "energy_above_hull_meV_per_atom": 4, "magnetic_order": "none"}, "notes_on_the_results": {"notes": ["The conductivity would be 128% higher without four-phonon scattering, and 1% lower in the relaxation-time approximation. The rise without four-phonon scattering is more than those collisions' share suggests, partly since it rests on modes with little other scattering, which are sampled coarsely.", "Our own correction for the longest sound waves, which phono3py's mesh samples poorly, gives 11% of the conductivity.", "At 300 K its phonons are strongly damped. Heat then also shifts their frequencies, which is left out, and can change the value by a third or more.", "A separate calculation of its harmonic spectrum, by frozen waves, found no imaginary mode at its own wavevectors.", "The remaining notes are on the crystal's structure and ground state.", "In r²SCAN+rVV10, a gap as narrow as this crystal's is often half the real one, or less."]}, "run_times": {"this_property": ["Drawing of randomly displaced supercells: 1 s on 4 vCPUs (AMD EPYC).", "r²SCAN+rVV10 single point, 154 runs: from 6 s (16 atoms, 3×3×3 k-mesh) to 1.9 min (32 atoms, 60 k-points) on 16 vCPUs, summing to 49 min.", "phono3py and FourPhonon, phonon Boltzmann transport with three-phonon scattering and randomly sampled four-phonon processes, after a fit of force constants to given forces (4 atoms, 3,249 three-phonon q-points): 2.4 min on 16 vCPUs (Intel Xeon).", "Together these used 14 vCPU-hours."]}}